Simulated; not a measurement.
{"molecule": "Sb(SMe)3", "what": "The cross section and rate for the ionisation of tris(methanethiolato)antimony by electrons, with its polarisability, in the gas", "formula": "C3H9S3Sb", "ligands": {"SMe": "methanethiolato"}, "about": "Each species is calculated as one molecule in vacuum, in its lowest form found. Molecules are chosen to fill series, and some have never been made.", "series": ["The ions of M(SMe)3, in the gas", "The ions of SbX3, in the gas", "The ions of SbH₃₋ₙ(SMe)ₙ, in the gas", "The ions of SbMe₃₋ₙ(SMe)ₙ, in the gas", "The ions of SbCl₃₋ₙ(SMe)ₙ, in the gas"], "method": {"structure": "The lowest form found of the neutral, a singlet, from starts that the learned potential OrbMol-v2 proposed. It was relaxed in ωB97X-D3(BJ), in PySCF.", "cross_section": "The binary-encounter-Bethe (BEB) model of Kim and Rudd (Phys. Rev. A 50, 3954), a formula with no fitted constant, on the binding and kinetic energies of Hartree–Fock orbitals from PySCF 2.15.1. Those are in def2-TZVP. The level with the largest share (93%) of the orbital that ωB97X-D3(BJ)'s ion lacks is moved to ωB97M-V's vertical ionisation energy, as is any that lies above that, and the others keep Hartree–Fock's energies, which are often too deep. The rates depend strongly on those levels, so they're rougher than the peak. It's the total over all the ions that a collision gives, but leaves out excitation followed by autoionisation. Orbitals of like energies are listed together. Atoms beyond Ne have that basis uncontracted, and SBKJC core potentials, after Huo and Kim (Chem. Phys. Lett. 319, 576). Ionisation from those cores is left out.", "on_G₀W₀'s_levels": "The same sum, on ωB97X-D3(BJ)'s orbitals in that basis, with their binding energies from PySCF's G₀W₀ (density-fitted, by analytic continuation), and with no level moved. Each estimates a band of the photoelectron spectrum, without spin–orbit coupling, though beyond about 20 eV a real band often breaks up into satellites. Levels that DFT puts deeper than 40 eV only keep DFT's energies, and are marked so. A level's make-up is Löwdin's, in the free atoms' orbitals.", "dipole_and_polarisability": "ωB97M-V without its VV10 term, in PySCF, with all electrons in x2c-TZVPPall and diffuse functions. The polarisability is the electronic part alone, from the dipole in small static fields."}, "checks_against_measurements": ["On 13 measured peak cross sections of main-group molecules (etchants, CO2 and halides of Si, Ga, Ge and Sn), BEB on Hartree–Fock's levels is off by a mean of 1.54 Å² (20.6%), and it misses the limits that were set beforehand (20% in values, 50% in their differences, and 85% of those with the right sign). Its mean signed error is -9.8%, and its largest is 3.71 Å². Its differences between related molecules are 38% off, and 10 of the 11 that are clearly not zero have the right sign. On those 13, BEB on G₀W₀'s levels is off by 22.7%, and misses the limits too. On 7 more (alcohols, oxides of nitrogen and C2H2), which are too few to judge, the two are off by 12.5% and 20.6%, or 16.1% and 19.5% with a rough value for SiMe4.", "The rates, and the cross sections away from the peak, aren't checked.", "On 240 measured photoelectron bands up to 20 eV, of 50 small closed-shell molecules with no metal (matched in order), G₀W₀ is off by a mean of 0.24 eV (1.6%) and at most 1.0 eV, which passes the limit of 3% that was set beforehand. On 58 measured first bands of closed shells, many with heavy atoms, G₀W₀ is off by a mean of 0.15 eV (1.3%) and at most 0.5 eV, which passes the limit of 3% that was set beforehand. Radicals' aren't checked.", "On 16 measured polarisabilities (of hydrides, halides, three metallocenes and OsO4), ωB97M-V is off by a mean of 0.31 Å³ (3.6%), which passes the limit of 6% that was set beforehand, as do its trends. It had no case like this one, so this counts as unchecked."], "vertical_ionisation_energy_eV": {"ωB97M-V": 8.45, "PBE0-D3(BJ)": 8.17, "r²SCAN-D4": 8.0, "B2GP-PLYP-D3(BJ)": 8.31, "CCSD(T)": 8.45}, "Hartree–Fock_orbitals_[binding_eV,kinetic_eV,electrons]": [[8.9, 17.4, 2, "moved to the ionisation energy"], [9.6, 20.4, 4], [10.3, 18.7, 2], [11.4, 19.3, 4], [13.1, 23.1, 2], [13.1, 26.0, 2], [14.2, 22.3, 2], [15.6, 25.7, 4], [15.9, 25.6, 2], [16.3, 23.7, 6], [18.4, 15.3, 2], [22.9, 22.4, 4], [24.0, 22.8, 2], [28.0, 24.0, 4], [28.6, 19.6, 2], [306.4, 436.0, 6]], "BEB_cross_section_Å²": {"10 eV": 0.589, "12 eV": 2.32, "15 eV": 5.52, "20 eV": 11.1, "30 eV": 18.5, "50 eV": 23.7, "70 eV": 24.1, "100 eV": 22.7, "200 eV": 17.1, "500 eV": 9.62, "1000 eV": 5.73}, "its_peak": {"eV": 64, "Å²": 24.2}, "BEB_rate_coefficient_for_Maxwellian_electrons_m³_per_s": {"kT = 2 eV": {"value": 1.1e-15, "with_the_methods'_highest_and_lowest_ionisation_energies": [1.1e-15, 1.3e-15]}, "kT = 3 eV": {"value": 7.6e-15, "with_the_methods'_highest_and_lowest_ionisation_energies": [7.6e-15, 8.3e-15]}, "kT = 5 eV": {"value": 4.3e-14, "with_the_methods'_highest_and_lowest_ionisation_energies": [4.3e-14, 4.5e-14]}, "kT = 10 eV": {"value": 1.9e-13, "with_the_methods'_highest_and_lowest_ionisation_energies": [1.9e-13, 2e-13]}}, "on_G₀W₀'s_levels": {"G₀W₀_levels_[binding_eV,kinetic_eV,electrons,make-up]": [[8.6, 18.5, 2, "67% S 3p"], [9.0, 20.8, 4, "92% S 3p"], [9.8, 18.9, 2, "65% S 3p, 20% Sb 5p"], [10.8, 19.9, 4, "57% S 3p, 20% Sb 5p"], [12.3, 23.6, 2, "51% S 3p, 26% C 2p"], [12.3, 26.5, 2, "47% S 3p, 34% C 2p"], [13.3, 22.4, 2, "44% S 3p, 32% C 2p"], [14.6, 26.1, 6, "57% C 2p, 33% H 1s"], [15.1, 23.5, 6, "54% C 2p, 29% H 1s"], [16.7, 15.8, 2, "32% Sb 5s, 22% S 3p"], [20.0, 23.7, 4, "40% S 3s"], [21.1, 24.3, 2, "26% C 2s, 20% H 1s"], [23.8, 23.7, 2, "35% S 3s, 34% C 2s"], [24.1, 23.6, 2, "34% C 2s, 33% S 3s"], [24.4, 18.3, 2, "39% S 3s, 25% C 2s"], [280.4, 435.6, 6, "99% C 1s", "DFT's"]], "BEB_cross_section_Å²": {"10 eV": 0.869, "12 eV": 2.99, "15 eV": 6.73, "20 eV": 13.2, "30 eV": 21.5, "50 eV": 26.8, "70 eV": 27.0, "100 eV": 25.2, "200 eV": 18.8, "500 eV": 10.5, "1000 eV": 6.25}, "its_peak": {"eV": 61, "Å²": 27.2}, "BEB_rate_coefficient_for_Maxwellian_electrons_m³_per_s": {"kT = 2 eV": 1.4e-15, "kT = 3 eV": 9.5e-15, "kT = 5 eV": 5.1e-14, "kT = 10 eV": 2.3e-13}, "agreement": "Its first level, at 8.57 eV, is 1% above ωB97M-V's vertical ionisation energy without its spin–orbit shift. Its peak is 12% above that on Hartree–Fock's levels, and its rate at kT = 3 eV is 24% above theirs."}, "in_ωB97M-V": {"dipole_moment_D": 1.03, "mean_polarisability_Å³": 22.0}, "atoms_in_ωB97X-D3(BJ)_Å": "Sb 0.000 0.000 0.000; C 0.098 0.411 -3.140; S 0.479 -1.026 -2.102; H 0.756 1.262 -2.911; H -0.953 0.711 -3.022; H 0.267 0.110 -4.183; C -0.333 -1.532 2.752; S 0.241 -2.092 1.126; H -0.292 -2.399 3.426; H 0.313 -0.741 3.160; H -1.371 -1.173 2.698; C -2.802 -1.576 -0.725; S -2.388 0.087 -0.147; H -2.463 -2.329 -0.002; H -3.896 -1.622 -0.823; H -2.335 -1.772 -1.699", "run_times": ["ωB97X-D3(BJ) relaxations of a neutral species, with its vibrations, and its single points in four functionals and with spin–orbit coupling, and its ions at that structure, its Hartree–Fock orbitals and its dipole in small fields, in PySCF (16 atoms): 1,127 s on 8 vCPUs (AMD EPYC).", "ωB97X-D3(BJ) single points of a neutral and its cation, with the neutral's Hartree–Fock orbitals and G0W0 levels, in PySCF (16 atoms): 146 s on 8 vCPUs (Intel Xeon)."]}